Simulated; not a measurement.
{"formula": "RbAu3Se2", "space_group": "P-3m1", "property": "large polarons", "method": {"name": "r²SCAN+rVV10, by Fröhlich's model and Feynman's solution of it, from the band masses, the Born charges and the vibrations at Γ, with the response to a field in r²SCAN", "program": "dft", "known_error": "In our tests on six simple semiconductors and halides, the electrons' coupling lay within 20% of the value that follows from measurements in five (listed by Devreese, arXiv:cond-mat/0004497) and was half of it in CuCl (whose measured phonon we took from memory), and holes, edges of d or f bands and compounds of Pb, Bi or Po weren't tested."}, "notes": ["Spin–orbit coupling is left out. Where an edge is made of the levels of Au or Se, other than s levels, it can change that carrier's mass severalfold, and the other values change with the mass.", "Masses are in electron masses, at the polar phonons' energy from each band edge, and α is the Fröhlich coupling. The model leaves out short-range forces, which can trap a carrier whatever its α.", "Here k is in the reciprocal vectors of the cell that is given.", "The remaining notes are on the crystal's structure and ground state.", "The gap in r²SCAN+rVV10 is typically 20 to 30% too narrow, by our tests.", "With spin–orbit coupling a gap in r²SCAN+rVV10 is usually too narrow, so it needn't be nearer the real one than the gap without."], "caution": "Some of these results are doubtful; see the notes after them.", "values": {"electron_frohlich_coupling": null, "electron_polaron_binding_meV": null, "electron_polaron_mass_m_e": null, "hole_frohlich_coupling": null, "hole_polaron_binding_meV": null, "hole_polaron_mass_m_e": null, "mean_longitudinal_polar_phonon_meV": null}, "structure": {"cell": {"a": 6.076, "c": 5.223}, "sites": [["Rb", "1a", 0, 0, 0], ["Au", "3f", 0.5, 0, 0.5], ["Se", "2d", "1/3", "2/3", 0.1691]], "relaxed_in": "r²SCAN+rVV10", "starting_structure": "a measured one from the Crystallography Open Database"}, "ground_state": {"method": "r²SCAN+rVV10", "program": "dft", "energy_above_hull_meV_per_atom": 24, "magnetic_order": "none"}, "notes_on_the_results": {"notes": ["A polar vibration is so soft that the coupling depends on small errors in the forces. The lowest polar one lies at 42 cm⁻¹, and its kinetic energy is 90% Rb. Adding (2.5 meV)² to the square of each vibration's energy changes the coupling by more than our limit of 8%.", "ε∞ is 6.59 and ε₀ is 9.26, and 1/ε∞ − 1/ε₀, as a mean over directions, is 0.0448. The longitudinal polar modes that screen most lie between 6 and 25 meV. One mean stands for them only roughly. Of all this, only ε∞ counts as a value.", "Electrons, at a point near k = (0, 0, 0.12): the conductivity mass is 0.31, and α uses ⟨√m⟩² = 0.31. Summed over the polar modes, α is 0.99, and with a mean phonon of 9 meV the length √(ħ/2mω) is 36.6 Å. The polaron is bound by 9.3 meV, and its mass is 0.37. Another valley at M, 0.11 eV further from the gap, is left out. None of these numbers for the electrons counts as a value, since they rest on that soft vibration.", "Holes, at A: the conductivity mass is 0.48, and α uses ⟨√m⟩² = 0.48, over 2 bands. Summed over the polar modes, α is 1.31, and with a mean phonon of 9 meV the length √(ħ/2mω) is 29.5 Å. The polaron is bound by 12.1 meV, and its mass is 0.61. By direction and band, the masses run from about 0.24 to 1.5 or more, so one mass stands for them only roughly. None of these numbers for the holes counts as a value, since they rest on that soft vibration."]}, "run_times": {"this_property": ["r²SCAN+rVV10 finite-difference Γ-point phonons with their ground state (6 atoms, 5×5×5 k-mesh): 83 s on 4 vCPUs (Intel Xeon 6975P-C).", "r²SCAN DFPT permittivity and Born charges with their ground state (6 atoms, 5×5×5 k-mesh, 252-point k-mesh for the density and further k-points of its own for the field's response): 32 s on 16 vCPUs (AMD EPYC).", "r²SCAN+rVV10 single point with band energies, 5 runs (6 atoms, 80 k-points): from 6 s (bands at 6 k-points) to 14 s (bands at 70 k-points) on 4 vCPUs (Intel Xeon), summing to 42 s.", "Together these used 17 vCPU-minutes."]}}